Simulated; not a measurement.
{"series": "CoH(PF3)4* → Co(PF3)4* + H* on CoSi₂(111)", "what_changes": "the layer that covers the face", "about": "These values are gathered from the members' own records, and the series may have further members that aren't given here. A pair of members is compared in the methods that have both. The methods disagree on it if two put it in opposite orders, each by more than any stated margin, and it's otherwise too close to tell if one is within that margin. Signs are counted likewise. A percentage is null where the mean size is within the margin. Agreement between methods doesn't show that they're right.", "quantities": [{"quantity": "the top above the free molecule, in eV", "methods_and_checks": ["Plane-wave PAW DFT. rev-vdW-DF2 made the structures and vibrations, from starts that learned potentials proposed, and r²SCAN+rVV10, optB88-vdW and RPBE are single points on those structures. optB88-vdW is close kin to rev-vdW-DF2, so their agreement shows little. RPBE has no dispersion, so it binds large fragments too weakly, to the slab and to each other. A star marks what is adsorbed. Energies are electronic, with no zero-point energy unless they say so. PET-MAD ran with D3 dispersion. A covered cell keeps its whole layer, and no barrier to getting through that is counted. Against 15 barriers of small molecules on Ru, Rh, Ir and NiAl, derived from measurements (three are those of functionals that match molecular beams, one of them RPBE), the mean absolute error was 0.41 eV (46% of the mean size) in rev-vdW-DF2, 0.50 (55%) in r²SCAN+rVV10, 0.35 (39%) in optB88-vdW and 0.16 (18%) in RPBE. On average rev-vdW-DF2 put the 7 from the gas 0.56 eV (77%) too low, the 5 splittings on the surface 0.29 eV (31%) too low and the 3 recombinations 0.28 eV (22%) too high. In rev-vdW-DF2, 29 differences between them of over 0.2 eV (0.87 on average) were 58% off, and 86% had the right sign. So rev-vdW-DF2 missed our pass mark (0.2 eV and 25%, with differences under 50% off and 85% right in sign). RPBE met it. Trends between faces are barely tested. No measured case had a halogen, a precursor or a large ligand, or was on Mo or a silicide. That check is of clean faces. Among spectators only two values were checked, water's binding among O on Ru and CO's barrier to burning among O on Rh (with 0.44 of a layer, against the measured 0.5), and the mean absolute error was 0.18 eV (20% of the mean size) in rev-vdW-DF2, 0.33 (37%) in r²SCAN+rVV10, 0.18 (21%) in optB88-vdW and 0.27 (30%) in RPBE. These are too few for a pass."], "members": [{"member": "none", "rev-vdW-DF2": 0.33, "r²SCAN+rVV10": 0.36, "optB88-vdW": 0.13, "RPBE": 1.59}, {"member": "N(CH3)2*, 4 in the cell, or 2.7 a nm²", "rev-vdW-DF2": -0.67, "r²SCAN+rVV10": -0.69, "optB88-vdW": -1.06, "RPBE": 1.09}, {"member": "CH3*, 6 in the cell, or 4.0 a nm²", "note": "Its own record lists doubts.", "rev-vdW-DF2": -0.13, "r²SCAN+rVV10": 0.07, "optB88-vdW": -0.55, "RPBE": 1.29}, {"member": "I*, 7 in the cell, or 4.7 a nm²", "rev-vdW-DF2": 0.28, "r²SCAN+rVV10": 0.27, "optB88-vdW": -0.01, "RPBE": 2.13}, {"member": "Cl*, 8 in the cell, or 5.4 a nm²", "note": "On the lowest proposed path DFT couldn't converge this step's saddle, so the barrier is only an estimate, which may be too high or too low.", "rev-vdW-DF2": -0.01, "r²SCAN+rVV10": 0.25, "optB88-vdW": -0.47, "RPBE": 1.39}, {"member": "Co*, 9 in the cell, or 6.1 a nm²", "note": "Its own record lists doubts.", "rev-vdW-DF2": -0.94, "r²SCAN+rVV10": -1.21, "optB88-vdW": -1.14, "RPBE": 0.7}, {"member": "Si*, 9 in the cell, or 6.1 a nm²", "note": "Its own record lists doubts.", "rev-vdW-DF2": -0.25, "r²SCAN+rVV10": -0.21, "optB88-vdW": -0.52, "RPBE": 0.89}, {"member": "H*, 12 in the cell, or 8.1 a nm²", "note": "Its own record lists doubts. ", "rev-vdW-DF2": -0.42, "r²SCAN+rVV10": -0.24, "optB88-vdW": -0.76, "RPBE": 0.76}, {"member": "Si*, 24 in the cell, or 16.1 a nm²", "note": "On the lowest proposed path DFT found no saddle, and its products relaxed straight back to the reactants. The path may rise further, so the barrier is a lower bound for it.", "rev-vdW-DF2": -0.26, "r²SCAN+rVV10": -0.27, "optB88-vdW": -0.48, "RPBE": 0.82}], "agreement": {"margin": 0.05, "all methods but RPBE": {"on_each_member's_sign": {"agree": 6, "disagree": 2, "too_close_to_tell": 1}, "on_each_pair's_order": {"agree": 27, "disagree": 1, "too_close_to_tell": 8}}, "all methods": {"on_each_member's_sign": {"agree": 1, "disagree": 7, "too_close_to_tell": 1}, "on_each_pair's_order": {"agree": 24, "disagree": 5, "too_close_to_tell": 7}}, "r²SCAN+rVV10 against rev-vdW-DF2": {"on_each_member's_sign": {"agree": 7, "disagree": 1, "too_close_to_tell": 1}, "on_each_pair's_order": {"agree": 31, "disagree": 0, "too_close_to_tell": 5}, "mean_difference": 0.0444, "mean_absolute_difference_as_percent_of_the_mean_size": 31.0, "mean_absolute_difference_in_changes_between_members_as_percent_of_their_mean_size": 36.1}, "optB88-vdW against rev-vdW-DF2": {"on_each_member's_sign": {"agree": 7, "disagree": 0, "too_close_to_tell": 2}, "on_each_pair's_order": {"agree": 30, "disagree": 1, "too_close_to_tell": 5}, "mean_difference": -0.31, "mean_absolute_difference_as_percent_of_the_mean_size": 84.8, "mean_absolute_difference_in_changes_between_members_as_percent_of_their_mean_size": 23.8}, "RPBE against rev-vdW-DF2": {"on_each_member's_sign": {"agree": 2, "disagree": 6, "too_close_to_tell": 1}, "on_each_pair's_order": {"agree": 31, "disagree": 3, "too_close_to_tell": 2}, "mean_difference": 1.41, "mean_absolute_difference_as_percent_of_the_mean_size": 386.9, "mean_absolute_difference_in_changes_between_members_as_percent_of_their_mean_size": 67.8}}}]}